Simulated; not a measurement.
{"formula": "Cr6CN3", "space_group": "P1", "property": "plasma frequency and Fermi velocity", "method": {"name": "r²SCAN", "program": "The DFT code and BoltzTraP2 26.3.1", "known_error": "In our tests on 28 metals, its plasma frequencies missed the measured ones by 13% in the median and were mostly too high, most of all in the magnets Fe and FeSn, at 1.7 and 2.6 times the measured."}, "notes": ["BoltzTraP2 interpolated the bands from 1522 irreducible k-points. The sums over the Fermi surface are at 300 K, without spin–orbit coupling. The plasma frequency is Drude's, unscreened. All electrons are taken to have one mean free path λ, which isn't calculated. Correlations that make electrons heavier are left out.", "These are the figures of the magnetic order that is given, and can change much with that order.", "The remaining notes are on the crystal's structure and ground state.", "A non-collinear magnetic order, of which none was calculated, may be lower.", "r²SCAN can give a metal moments that are too large, or that the real one lacks, and can choose the wrong order.", "r²SCAN puts the magnetic metals Cr, Fe and Co too low in energy beside many of their compounds, so this crystal's energy above the hull may be too high."], "caution": "Some of these results are doubtful; see the notes after them.", "values": {"plasma_frequency_eV": 1.07, "rms_fermi_velocity_1e5_m_per_s": 1.41, "resistivity_times_mean_free_path_1e-16_ohm_m2": 64.9, "lowest_plasma_frequency_eV": 0.76, "highest_plasma_frequency_eV": 1.41, "resistivity_times_mean_free_path_along_best_axis_1e-16_ohm_m2": 38.6, "resistivity_times_mean_free_path_along_worst_axis_1e-16_ohm_m2": 129}, "structure": {"cell": {"a": 2.815, "b": 4.918, "c": 7.397, "alpha": 83.66, "beta": 89.58, "gamma": 73.86}, "sites": [["Cr", "1a", 0, 0, 0], ["Cr", "1a", 0.0015, 0.0018, 0.3169], ["Cr", "1a", 0.2751, 0.4581, 0.1295], ["Cr", "1a", 0.4813, 0.0769, 0.6529], ["Cr", "1a", 0.7291, 0.5435, 0.7756], ["Cr", "1a", 0.7542, 0.5366, 0.4502], ["C", "1a", 0.6155, 0.7579, 0.1824], ["N", "1a", 0.1128, 0.7743, 0.5942], ["N", "1a", 0.3603, 0.2793, 0.8913], ["N", "1a", 0.3679, 0.2677, 0.3917]], "relaxed_in": "r²SCAN", "starting_structure": "a calculated one, made by putting other elements into a structure from the Materials Project or the Crystallography Open Database and relaxing it with the learned potential PET-OMat"}, "ground_state": {"method": "r²SCAN", "program": "dft", "energy_above_hull_meV_per_atom": 172, "magnetic_order": "antiferromagnetic"}, "notes_on_the_results": {"notes": ["The plasma frequency is 1.41 eV at 27° from [1−10], 0.93 at 10° from [11−1] and 0.76 at 6° from [111], with a root mean square of 1.07. On their own k-mesh, these sums have 0.22 states per eV and atom at the Fermi level.", "The resistivity times λ is 38.6 × 10⁻¹⁶ Ω m² at 29° from the normal to the bc plane, 79.7 at 11° from [11−1] and 129 at 2° from [111], with a harmonic mean of 64.9.", "In this method it has few carriers, whose number rests on a slight overlap of the bands, so these figures are only rough.", "The remaining notes are on the crystal's structure and ground state.", "The crystal's relaxation began in space group Amm2 with 10 atoms in the primitive cell, and didn't keep that symmetry."]}, "run_times": {"this_property": ["r²SCAN single point with band energies, 7 runs (20 atoms, 576 k-points, spin-polarised): from 74 s (bands at 194 k-points) to 3.5 min (bands at 590 k-points) on 16 vCPUs, summing to 16 min.", "BoltzTraP2, band interpolation and Boltzmann transport, 3 runs (20 atoms, 12 bands): from 5 s (194 irreducible k-points) to 15 s (1,522 irreducible k-points) on 4 vCPUs (AMD EPYC), summing to 26 s.", "Together these used 4.2 vCPU-hours."]}}